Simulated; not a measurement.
{"formula": "TlMnVS3", "space_group": "Cmcm", "property": "effective masses", "method": {"name": "r²SCAN without spin–orbit coupling or phonons, as the bare bands' conductivity masses, averaged over each edge's carriers at 300 K", "program": "The DFT code and BoltzTraP2 26.3.1", "known_error": "We have no test on magnets, whose masses depend strongly on the functional."}, "notes": ["A carrier's mass is the harmonic mean over directions.", "The distance to the next band is the least at one k-point, among the states within 0.1 eV of the edge.", "The masses are averaged over magnetic domains.", "The moments are held in their order, which a real crystal may have lost at 300 K. Another order, even of nearly the same energy, can halve or double a heavy mass.", "The remaining notes are on the crystal's structure and ground state.", "r²SCAN can choose the wrong magnetic order, or give one to a crystal that really has none."], "caution": "Some of these results are doubtful; see the notes after them.", "values": {"electron_mass_mₑ": 1.3, "electron_masses_by_direction_mₑ": {"along c": 0.64, "along a": 1.5, "along b": 19}, "electron_density_of_states_mass_mₑ": 3.4, "effective_density_of_conduction_states_at_300_K_per_cm3": 1.6e+20, "distance_to_the_next_conduction_band_of_its_spin_eV": 0.2, "hole_mass_mₑ": 1.9, "hole_masses_by_direction_mₑ": {"along c": 1.2, "along a": 1.8, "along b": 4.6}, "hole_density_of_states_mass_mₑ": 3.5, "effective_density_of_valence_states_at_300_K_per_cm3": 1.6e+20, "distance_to_the_next_valence_band_of_its_spin_eV": 0.02}, "structure": {"cell": {"a": 3.677, "b": 14.389, "c": 9.567}, "sites": [["Tl", "4c", 0, 0.2547, 0.25], ["Mn", "4c", 0, 0.538, 0.25], ["V", "4a", 0, 0, 0], ["S", "4c", 0, 0.9402, 0.25], ["S", "8f", 0, 0.3849, 0.542]], "relaxed_in": "r²SCAN", "starting_structure": "a calculated one from the Alexandria database"}, "ground_state": {"method": "r²SCAN", "program": "dft", "energy_above_hull_meV_per_atom": 69, "magnetic_order": "antiferromagnetic"}, "notes_on_the_results": {"notes": ["The gap of these bands, 0.33 eV, is well under HSE06's, 1.40, but HSE06 can overstate the gaps of such compounds, so either may be the nearer.", "The real crystal may be a metal, without these band edges.", "The magnetic cell is twice as large as the crystal's primitive cell. That folds the bands, so the next band can be the same one, brought from another wavevector.", "The remaining notes are on the crystal's structure and ground state.", "In its magnetic order, a distortion strains the crystal by up to 0.8% and shifts atoms by up to 0.04 Å, which is averaged out in the structure that is given.", "Without a U, the gap in r²SCAN of a compound with moments on an open d shell can be several times too narrow."]}, "run_times": {"this_property": ["r²SCAN single point with band energies, 5 runs (24 atoms, 270 k-points, spin-polarised): from 71 s (bands at 293 k-points) to 4.9 min (bands at 320 k-points) on 16 vCPUs, summing to 16 min.", "BoltzTraP2, band interpolation and Boltzmann transport (24 atoms, 14 bands, 589 irreducible k-points): 7 s on 4 vCPUs (AMD EPYC).", "Together these used 4.2 vCPU-hours."]}}